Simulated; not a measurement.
{"formula": "Mn5OF11", "space_group": "P1", "property": "effective masses", "method": {"name": "r²SCAN+U without spin–orbit coupling or phonons, as the bare bands' conductivity masses, averaged over each edge's carriers at 300 K", "program": "The DFT code and BoltzTraP2 26.3.1"}, "notes": ["A carrier's mass is the harmonic mean over directions.", "The distance to the next band is the least at one k-point, among the states within 0.1 eV of the edge.", "A density-of-states mass is that of one band with both spins which would hold as many carriers.", "The moments are held in their order, which a real crystal may have lost at 300 K. Another order, even of nearly the same energy, can halve or double a heavy mass.", "These masses can depend strongly on the U, and with the same U two codes differed by a quarter in one of our tests. Real carriers in such a crystal may hop as small polarons, which are left out.", "Coordinates of k are in the reciprocal axes of the conventional cell.", "The remaining notes are on the crystal's structure and ground state.", "In our tests on five chlorides and bromides, the gap in r²SCAN with a U was up to 1.5 eV too narrow. We have tested no fluoride, whose gap may be several eV too narrow.", "r²SCAN+U can choose the wrong magnetic order, or give one to a crystal that really has none."], "caution": "Some of these results are doubtful; see the notes after them.", "values": {"electron_mass_mₑ": 3.5, "electron_masses_by_direction_mₑ": {"at 9° from a": 1.7, "at 20° from c": 6.7, "at 22° from the normal to the ac plane": 8.6}, "electron_density_of_states_mass_mₑ": 2.9, "effective_density_of_conduction_states_at_300_K_per_cm3": 1.2e+20, "conduction_bottom_at": "zone-boundary point k = (0.5, 0.5, 0.5)", "distance_to_the_next_conduction_band_of_its_spin_eV": 0.4, "distance_to_the_conduction_bottom_of_the_other_spin_eV": 2.28, "hole_mass_mₑ": 2.2, "hole_masses_by_direction_mₑ": {"at 32° from the normal to the ac plane": 1.1, "at 14° from [1−1−1]": 3.5, "at 3° from [110]": 8.9}, "hole_density_of_states_mass_mₑ": 2.0, "effective_density_of_valence_states_at_300_K_per_cm3": 6.8e+19, "valence_top_at": "zone-boundary point k = (0, 0, 0.5)", "distance_to_the_next_valence_band_of_its_spin_eV": 0.48, "distance_to_the_valence_top_of_the_other_spin_eV": 2.42}, "structure": {"cell": {"a": 5.164, "b": 5.654, "c": 9.127, "alpha": 73.03, "beta": 89.53, "gamma": 64.33}, "sites": [["Mn", "1a", 0, 0, 0], ["Mn", "1a", -0.0021, 0.9557, 0.3659], ["Mn", "1a", 0.2903, 0.4325, 0.0861], ["Mn", "1a", 0.5174, 0.9143, 0.8202], ["Mn", "1a", 0.7289, 0.4563, 0.5807], ["O", "1a", 0.3752, 0.7366, 0.0128], ["F", "1a", -0.0192, 0.7602, 0.1903], ["F", "1a", 0.0573, 0.1987, 0.8057], ["F", "1a", 0.1046, 0.1922, 0.1423], ["F", "1a", 0.4184, 0.7095, 0.3999], ["F", "1a", 0.5067, 0.662, 0.7049], ["F", "1a", 0.5837, 0.1876, 0.9572], ["F", "1a", 0.5857, 0.1923, 0.6507], ["F", "1a", 0.5841, 0.2267, 0.2551], ["F", "1a", 0.9129, 0.684, 0.5366], ["F", "1a", 0.9516, 0.6728, 0.9218], ["F", "1a", 0.9838, 0.2261, 0.479]], "relaxed_in": "r²SCAN+U (U = 1.7 eV on Mn)", "starting_structure": "a calculated one from the Materials Project"}, "ground_state": {"method": "r²SCAN+U", "program": "dft", "energy_above_hull_meV_per_atom": 63, "magnetic_order": "ferromagnetic", "kind_of_order_is_decided_in_this_method": false}, "notes_on_the_results": {"notes": ["The gap of these bands, 0.47 eV, is well under HSE06's, 1.46, but HSE06 can overstate the gaps of such compounds, so either may be the nearer.", "The real crystal may be a metal, without these band edges.", "The remaining notes are on the crystal's structure and ground state.", "Learned potentials relaxed some other structures of this formula and put them higher, and DFT didn't calculate them, so one may still be lower.", "The magnetic order is undecided, since the lowest states are too close to rank with confidence."], "on_the_method": {"known_error": "We have no test on magnets or on bands as narrow as its electrons', whose masses depend strongly on the functional and the U, and whose real carriers often hop as small polarons."}}, "run_times": {"this_property": ["r²SCAN+U single point with band energies, 5 runs (17 atoms, 168 k-points, spin-polarised): from 50 s (bands at 114 k-points) to 88 s (bands at 320 k-points) on 16 vCPUs (AMD EPYC), summing to 5.8 min.", "BoltzTraP2, band interpolation and Boltzmann transport (17 atoms, 4 bands, 645 irreducible k-points): 11 s on 4 vCPUs (AMD EPYC).", "Together these used 94 vCPU-minutes."]}}